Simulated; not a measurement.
{"formula": "V2O5", "space_group": "Pmmn", "property": "point defect", "of": {"defect": "O vacancy", "site": ["O", "4e", 0.25, 0.1032, 0.4852]}, "method": {"name": "HSE06 supercell at one k-point, with the atoms held where r²SCAN+rVV10 left them after a search in PBEsol, and corrected for its size", "program": "VASP 6.6.1, with our DFT code for the band gap and the permittivities, and pydefect 0.10.1 for the correction", "known_error": "Seven anion vacancies' levels were 0.5 eV from measured ones on average."}, "notes": ["Only the nearest neighbours are listed, so longer bonds may be left out.", "In such a compound of V, HSE06's gap may be too wide as well as too narrow, and the levels' depths err with it.", "The remaining notes are on the crystal's structure and ground state.", "A real form can lie above another if it is made at high pressure or temperature. DFT can also misrank two forms, as r²SCAN puts rutile above anatase, and hcp Co above bcc.", "In our tests on thirteen oxides of pentavalent V, the gap in r²SCAN was from 13% narrower than the measured one to 30% wider, and more often wider."], "caution": "Some of these results are doubtful; see the notes after them.", "values": {"host_band_gap_eV": 3.26, "stable_charges": [2, 1, 0], "further_charges_may_be_stable": true, "transition_levels": [{"charges": "+2/+1", "above_valence_band_eV": 1.91, "below_conduction_band_eV": 1.36}, {"charges": "+1/0", "above_valence_band_eV": null, "below_conduction_band_eV": null}]}, "structure": {"origin_choice": 2, "cell": {"a": 3.535, "b": 11.563, "c": 4.222}, "sites": [["V", "4e", 0.25, 0.1018, 0.1119], ["O", "2a", 0.25, 0.25, 0.0065], ["O", "4e", 0.25, 0.1032, 0.4852], ["O", "4e", 0.25, 0.5687, 0.9962]], "relaxed_in": "r²SCAN+rVV10", "starting_structure": "a measured one from the Crystallography Open Database"}, "ground_state": {"method": "r²SCAN+rVV10", "program": "our DFT code", "energy_above_hull_meV_per_atom": 13, "magnetic_order": "none"}, "notes_on_the_results": {"notes": ["Charges from +2 to 0 were calculated, in a supercell of 112 atoms whose images lie 11.0 Å apart. There, at one mean-value k-point, away from Γ, VASP relaxed six defect structures with PBEsol, and then, with r²SCAN+rVV10, the best at each charge that the defect held. A relaxation stops, often at its first step in the second functional, once it is predicted to gain under 4 meV more in the first or 8 meV in the second, and that gain is counted. One that runs out of steps may have up to 50 meV left. The size correction (after Kumagai and Oba) uses a static permittivity of 5 to 27 by axis. Of three sites it is on the one that is lowest at a charge of +2, by 2.15 and 2.21 eV in PBEsol. Its other charges were started only there, and on another site its levels may differ.", "VASP then ran HSE06 on two of the defect's structures and on the perfect cell, with the atoms held. Those are the states that were stable in r²SCAN or might become so, and the hybrid hasn't tested any other charge. The valence-band top is the perfect cell's highest level, moved by r²SCAN's step from its k-point to the true top, and the gap of 3.3 eV is HSE06's by our DFT code.", "As the Fermi level rises through the gap, the defect's charge goes from +2 to +1, then 0. (+2/+1) lies 1.91 eV above the valence-band top and 1.36 eV below the conduction-band bottom. (+1/0) isn't settled: at a charge of 0, a further electron may well be held like the one before it, but this method can't show by how much. It isn't known whether the defect can turn negative.", "Counting from the valence-band top, the study from r²SCAN+rVV10's energies, in the same gap, has (+2/+1) at 2.47 eV; (+1/0) not settled. That study's energy at a charge of +1 isn't plain r²SCAN's, whose self-interaction tends to spread a carrier. The trapped electron's energy is taken from its orbital, as calculated in the same structure without that carrier.", "At a charge of +2, one V atom nearby moves 1.0 Å away from the site, and then has 5 O at 1.71 to 1.99 Å. At a charge of +1, with one unpaired electron and 74% of the atoms' spin on one V, one V atom nearby moves 1.0 Å away from the site, and then has 5 O at 1.68 to 2.00 Å.", "At a charge of +1, HSE06 leaves a force of 3.0 eV/Å, net of any in the perfect cell, on an atom, so that state might gain up to some tenths of an eV by relaxing. With self-interaction taken out, the study in r²SCAN traps an electron 0.79 eV from the conduction-band bottom, at a charge of +1. Methods can differ by half an eV or more on such a carrier, even on one structure.", "The remaining notes are on the crystal's structure and ground state.", "The crystal's relaxation began in space group Pmn2_1 with 14 atoms in the primitive cell, and ended within 0.03 Å of the higher symmetry of space group Pmmn.", "The crystal lies 13 meV per atom above another structure of this formula, one from our own calculations in space group P4/n."]}, "run_times": {"this_property": ["Our DFT code, r²SCAN single point, 2 runs (14 atoms): 6 s (48 k-points) and 9 s (224 k-points) on 4 vCPUs (AMD EPYC).", "Our DFT code, r²SCAN single point with band energies (14 atoms, 48 k-points, bands at 97 k-points): 7 s on 16 vCPUs (AMD EPYC).", "Our DFT code, r²SCAN single point with band energies, 3 runs (14 atoms): from 8 s (48 k-points, bands at 31 k-points) to 9 s (120 k-points, bands at 4 k-points) on 4 vCPUs (AMD EPYC), summing to 25 s.", "Our DFT code, HSE06 single point with band energies (14 atoms, 64 k-points, bands at 3 k-points): 49 s on 16 vCPUs (AMD EPYC).", "Our DFT code, r²SCAN DFPT Γ-point phonons, permittivity and Born charges with their ground state (14 atoms, 100 k-points, further k-points of its own for the field's response): 31 s on 16 vCPUs (AMD EPYC).", "pydefect, finite-size charge corrections, 14 runs: 2 to 6 s each on 4 vCPUs, summing to 43 s.", "Its runs, timed or not, include those on the perfect crystal, and the semilocal search for the defect's structures."]}}